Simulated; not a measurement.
{"formula": "RbAcF4", "space_group": "P4/mmm", "property": "spin–orbit splittings at the band edges", "method": {"name": "r²SCAN with spin–orbit coupling", "program": "dft", "known_error": "In our tests on 11 semiconductors with no atom heavier than tellurium, r²SCAN's split-off energies were typically 5% under the measured ones (in Carrier and Wei, arXiv:cond-mat/0403409), while its gaps are usually too narrow, and its spin splittings have had only one test against measurement (Sakano et al., arXiv:1205.3005)."}, "notes": ["The bands, and so the gap, were made self-consistent with spin–orbit coupling, with no atom moved.", "The crystal has an inversion, which with time reversal keeps every level twofold, so no band's spins are split.", "The remaining notes are on the crystal's structure and ground state.", "The gap of a halide in r²SCAN is typically 25 to 35% too narrow, by our tests."], "caution": "The crystal's structure or ground state is in some doubt; see the notes after the results.", "structure": {"cell": {"a": 4.24, "c": 6.531}, "sites": [["Rb", "1a", 0, 0, 0], ["Ac", "1d", 0.5, 0.5, 0.5], ["F", "4i", 0, 0.5, 0.2899]], "relaxed_in": "r²SCAN", "starting_structure": "a calculated one from the Alexandria database"}, "values": {"r²SCAN_gap_without_the_coupling_eV": 7.03, "r²SCAN_gap_with_the_coupling_eV": 7.03, "valence_top_at": "M", "conduction_bottom_at": "Γ", "valence_spin_splitting_meV": 0, "valence_spin_splitting_coefficient_α_eV_Å": 0, "conduction_spin_splitting_meV": 0, "conduction_spin_splitting_coefficient_α_eV_Å": 0}, "ground_state": {"method": "r²SCAN", "program": "dft", "energy_above_hull_meV_per_atom": 21, "magnetic_order": "none"}, "notes_on_the_results": {"notes": ["Without the coupling, neither edge is a threefold level that lies clear of the other bands, so no split-off energy is given.", "The remaining notes are on the crystal's structure and ground state.", "The crystal lies 21 meV per atom above another structure of this formula, one built by analogy with a form of RbLaF₄, in space group Pnma."]}, "run_times": {"this_property": ["r²SCAN+SOC single point with band energies (6 atoms, 72 k-points, with a search for the band edges over many further k-points): 25 s on 16 vCPUs (AMD EPYC)."]}}